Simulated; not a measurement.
{"formula": "InP", "crystal": "InP", "space_group": "F-43m", "property": "how much a point defect lowers the lattice thermal conductivity", "of": {"defect": "Ge on In's site", "site": "4a (0, 0, 0)", "charge": 1, "unpaired_electrons": 0, "guest's_distance_from_that_site_in_r²SCAN_Å": 0.0, "masses_amu": {"Ge": 72.6, "In": 114.8}, "1e20_per_cm3_as_percent_of_the_atoms": 0.26}, "series": ["Defects on In's site in InP, at a charge of +1, as scatterers of heat", "Ge on In's site in InP, at each charge, as a scatterer of heat", "Ge on In's site in different crystals, at a charge of +1, as a scatterer of heat"], "method": {"programs": "VASP 6.6.1 for the forces, phono3py 4.13 for three-phonon scattering and the Boltzmann equation, FourPhonon 1.3 for four-phonon scattering, and our own scripts for the sum over the three lowest branches, isotope scattering (by Tamura's formula), relaxations, force constants and T-matrix", "steps": ["The defect's spin and starting structure were taken from a separate search of ours in VASP, among several structures. By that search's energies in r²SCAN+rVV10, set against HSE06's band edges, this is its stable charge for Fermi levels from 0 to 1.41 eV above the valence-band top, in a gap of 1.42 eV.", "It was relaxed in r²SCAN in supercells of 64 and 216 sites, and from r²SCAN's structure in HSE06 and in PBEsol in 64, each at that method's own lattice constants, in a uniform background charge. Since one k-point can distort a defect in the small supercell, r²SCAN relaxed it there with 4 symmetric ones, and the force that one alone then leaves was taken out of the other two methods' relaxations. Its distances and stretching constants are given for the large supercell in r²SCAN, and for the small one in the other two.", "In each of those, force constants were calculated for the guest and its first neighbours, and for any far-moved or spin-bearing atoms and their neighbours, by moves of ±0.02 Å, with symmetry used for equivalent atoms. In r²SCAN's small supercell that was done for the nearest 17 atoms, out to about the second neighbours, and every method takes the outer ones' part from there. HSE06 and PBEsol take the change from the small supercell to the large one from r²SCAN. Further out, to about 12 Å, the change in the force constants comes from the defect's strain and the pure crystal's third-order constants.", "Each phonon's rate of scattering is the T-matrix's, which holds to all orders for one defect in an endless crystal (after Mingo and others, 2010). It's averaged over the defect's orientations, multiplied by the concentration, and added to the phonon's other rates. A rate that is given for a frequency is a weighted mean over the phonons within about 12% of it, each scaled to it as the fourth power (or within about 20% and as the square, for the pure crystal's). So near a sharp resonance it can be far from the rate at that very frequency. Mass and bonds interfere, so their separate parts don't add up to the whole. A resonance here is a frequency at which one scattering channel's phase shift rises through an odd multiple of π/2, where that channel scatters as strongly as it can. It may be sharp or very broad, and is counted only if the shift goes on by at least 0.1π before it falls back. The shifts are found with the crystal's spectrum smoothed over about 0.2% of its highest frequency, so a resonance that needs a sharper feature of that spectrum, such as a flat band's edge, isn't counted. In 200 tests on coarser grids of frequencies and wavevectors, 96% gave the same result within 3%. In the others the lowest resonance moved by up to 60%, or was found on only one grid.", "The pure crystal was relaxed in each method, at 0 K and with no thermal expansion. HSE06's was relaxed in r²SCAN with the hybrid's change in the forces and stress added, as found in a supercell of 64 atoms.", "Its harmonic force constants come from moving each atom by ±0.02 Å, in r²SCAN in a supercell of 216 atoms. HSE06's and PBEsol's are those, plus the method's own difference from r²SCAN in 64 atoms. Each supercell has one k-point, away from Γ, and a cutoff of 420 eV. The host's In has its d shell in the PAW core. The dipoles' long-range part has VASP's Born charges in PBEsol, and the electronic permittivity in r²SCAN from our DFT code. It's multiplied by 1.01 in HSE06 and 0.87 in PBEsol, as fitted to their distant force constants.", "Its third- and fourth-order constants were fitted to the forces in small, randomly shaken supercells, in r²SCAN and in PBEsol. HSE06 has no fit of its own. It takes r²SCAN's, with the third order multiplied by 1.04, the ratio of the two methods' cubic forces in one shaken supercell.", "The conductivity is the lattice's alone, with three-phonon, four-phonon and natural isotope scattering, and is a mean over directions unless one is named. Relaxation times were summed over a mesh of 29,791 wavevectors, except in the three lowest branches, which our own script summed over 6,000 distinct ones that crowd towards Γ. There the three- and four-phonon rates are interpolated, with the three-phonon ones near Γ calculated on meshes two and four times as fine. For longer waves than were calculated, both are taken to fall as the square of the frequency. What the full solution of the Boltzmann equation adds to the relaxation times' result was taken from a mesh of 9,261 wavevectors, and the tunnelling between branches was added."], "known_error": "This method missed our pass mark against measurements at 300 K. For 11 impurities that give few free carriers, r²SCAN's added thermal resistivity is typically off by a factor of 1.6, either way, where the mark was 1.5. The worst three are off by 2.5 to 3, and the conductivity itself typically by 22%. Of 21 pairs of their samples that differ clearly, 15 are in the right order. A twelfth impurity gave no result. It's much worse for dopants that give free carriers. For five in Si, 3C-SiC and GaN, the measured added resistivity is typically four times r²SCAN's, and can be far more, probably because the carriers' own scattering is left out. So these values aren't those of a crystal with that many free carriers. The change in the force constants is cut off beyond the nearest atoms, in every method alike. Against r²SCAN's own forces for a frozen sound wave, on ten dopants, that put the bonds' part of the scattering off by about 10% in the middle of the acoustic band, and by a typical factor of 1.5 (2.7 at worst) at the lowest frequencies tested, either way. Against published calculations of 12 defects, r²SCAN's added resistivity is within 40% for nine. For three shallow dopants it's about two to four times smaller than theirs, which we haven't explained."}, "results": {"r²SCAN": {"mean_conductivity_at_300_K_without_free_carriers_W_per_m_K": {"pure": 63.4, "1e17 per cm³": 63.4, "1e18 per cm³": 62.7, "1e19 per cm³": 57.2, "1e20 per cm³": 36.6, "1e21 per cm³": 16.5}, "defects_per_cm3_that_lower_it_by": {"a tenth": 1e+19, "half": 1.6e+20}, "with_1e20_defects_per_cm3": {"fall_at_300_K_percent": 42, "added_thermal_resistivity_at_300_K_m_K_per_kW": 12, "conductivity_at_300_K_with_part_of_the_scattering_W_per_m_K": {"the change of mass alone": 47.1, "the change of the bonds alone": 42.4}, "other_conductivities_W_per_m_K": {"at 200 K": {"pure": 114, "with_defects": 53.3}, "at 400 K": {"pure": 41.8, "with_defects": 27.7}, "at 600 K": {"pure": 23.1, "with_defects": 17.9}, "with boundaries that limit free paths to 20 nm, at 300 K": {"pure": 5.05, "with_defects": 4.0}, "with boundaries that limit free paths to 100 nm, at 300 K": {"pure": 14.2, "with_defects": 9.49}, "with boundaries that limit free paths to 1000 nm, at 300 K": {"pure": 36.9, "with_defects": 21.5}}, "below_which_half_of_the_heat_is_carried_by_relaxation_times_at_300_K": {"frequency_THz": {"pure": 1.5}, "free_path_nm": {"pure": 620}}, "mean_scattering_rates_of_phonons_at_300_K_per_ns": {"0.5 THz": {"by_the_defects": 0.018, "by_their_mass_alone": 0.0069, "by_their_bonds_alone": 0.01, "in_the_pure_crystal": 1.2}, "1 THz": {"by_the_defects": 0.43, "by_their_mass_alone": 0.14, "by_their_bonds_alone": 0.24, "in_the_pure_crystal": 5.0}, "1.5 THz": {"by_the_defects": 5.2, "by_their_mass_alone": 1.2, "by_their_bonds_alone": 3.8, "in_the_pure_crystal": 5.9}, "2 THz": {"by_the_defects": 27, "by_their_mass_alone": 8.9, "by_their_bonds_alone": 24, "in_the_pure_crystal": 20}}}, "lowest_resonance": {"frequency_THz": 2.9}, "the_guest's_neighbours": [{"to": "4 P", "distance_Å": 2.39, "stretching_constant_eV_per_Å2": 5.5}], "In's_neighbours_in_the_pure_crystal": [{"to": "4 P", "distance_Å": 2.58, "stretching_constant_eV_per_Å2": 5.6}], "principal_stiffnesses_against_moving_that_atom_alone_eV_per_Å2": {"Ge": [11.1, 11.1, 11.1], "In in the pure crystal": [9.1, 9.1, 9.1]}}, "HSE06": {"mean_conductivity_at_300_K_without_free_carriers_W_per_m_K": {"pure": 70.2, "1e17 per cm³": 70.1, "1e18 per cm³": 69.4, "1e19 per cm³": 63.5, "1e20 per cm³": 40.9, "1e21 per cm³": 18.1}, "defects_per_cm3_that_lower_it_by": {"a tenth": 1.1e+19, "half": 1.6e+20}, "with_1e20_defects_per_cm3": {"fall_at_300_K_percent": 42, "added_thermal_resistivity_at_300_K_m_K_per_kW": 10, "conductivity_at_300_K_with_part_of_the_scattering_W_per_m_K": {"the change of mass alone": 52.1, "the change of the bonds alone": 48.3}, "other_conductivities_W_per_m_K": {"at 200 K": {"pure": 124, "with_defects": 59.2}, "at 400 K": {"pure": 46.4, "with_defects": 30.9}, "at 600 K": {"pure": 26.5, "with_defects": 20.3}, "with boundaries that limit free paths to 20 nm, at 300 K": {"pure": 5.17, "with_defects": 4.12}, "with boundaries that limit free paths to 100 nm, at 300 K": {"pure": 14.8, "with_defects": 9.99}, "with boundaries that limit free paths to 1000 nm, at 300 K": {"pure": 39.8, "with_defects": 23.4}}, "below_which_half_of_the_heat_is_carried_by_relaxation_times_at_300_K": {"frequency_THz": {"pure": 1.6}, "free_path_nm": {"pure": 690}}, "mean_scattering_rates_of_phonons_at_300_K_per_ns": {"0.5 THz": {"by_the_defects": 0.015, "by_their_mass_alone": 0.0061, "by_their_bonds_alone": 0.008, "in_the_pure_crystal": 1.1}, "1 THz": {"by_the_defects": 0.34, "by_their_mass_alone": 0.12, "by_their_bonds_alone": 0.17, "in_the_pure_crystal": 4.9}, "1.5 THz": {"by_the_defects": 3.6, "by_their_mass_alone": 0.97, "by_their_bonds_alone": 2.4, "in_the_pure_crystal": 4.6}, "2 THz": {"by_the_defects": 20, "by_their_mass_alone": 6.6, "by_their_bonds_alone": 18, "in_the_pure_crystal": 17}}}, "lowest_resonance": {"frequency_THz": 3.0}, "the_guest's_neighbours": [{"to": "4 P", "distance_Å": 2.39, "stretching_constant_eV_per_Å2": 5.7}], "In's_neighbours_in_the_pure_crystal": [{"to": "4 P", "distance_Å": 2.56, "stretching_constant_eV_per_Å2": 5.8}], "principal_stiffnesses_against_moving_that_atom_alone_eV_per_Å2": {"Ge": [11.7, 11.7, 11.7], "In in the pure crystal": [9.4, 9.4, 9.4]}}, "PBEsol": {"mean_conductivity_at_300_K_without_free_carriers_W_per_m_K": {"pure": 52.4, "1e17 per cm³": 52.4, "1e18 per cm³": 51.9, "1e19 per cm³": 47.9, "1e20 per cm³": 32.1, "1e21 per cm³": 15.4}, "defects_per_cm3_that_lower_it_by": {"a tenth": 1.2e+19, "half": 2e+20}, "with_1e20_defects_per_cm3": {"fall_at_300_K_percent": 39, "added_thermal_resistivity_at_300_K_m_K_per_kW": 12, "conductivity_at_300_K_with_part_of_the_scattering_W_per_m_K": {"the change of mass alone": 40.0, "the change of the bonds alone": 36.5}, "other_conductivities_W_per_m_K": {"at 200 K": {"pure": 97.6, "with_defects": 48.2}, "at 400 K": {"pure": 34.2, "with_defects": 23.8}, "at 600 K": {"pure": 18.5, "with_defects": 14.9}, "with boundaries that limit free paths to 20 nm, at 300 K": {"pure": 4.65, "with_defects": 3.73}, "with boundaries that limit free paths to 100 nm, at 300 K": {"pure": 12.4, "with_defects": 8.54}, "with boundaries that limit free paths to 1000 nm, at 300 K": {"pure": 30.6, "with_defects": 18.8}}, "below_which_half_of_the_heat_is_carried_by_relaxation_times_at_300_K": {"frequency_THz": {"pure": 1.4}, "free_path_nm": {"pure": 630}}, "mean_scattering_rates_of_phonons_at_300_K_per_ns": {"0.5 THz": {"by_the_defects": 0.02, "by_their_mass_alone": 0.008, "by_their_bonds_alone": 0.011, "in_the_pure_crystal": 1.5}, "1 THz": {"by_the_defects": 0.54, "by_their_mass_alone": 0.17, "by_their_bonds_alone": 0.29, "in_the_pure_crystal": 4.5}, "1.5 THz": {"by_the_defects": 7.7, "by_their_mass_alone": 1.8, "by_their_bonds_alone": 6.0, "in_the_pure_crystal": 9.6}, "2 THz": {"by_the_defects": 38, "by_their_mass_alone": 14, "by_their_bonds_alone": 34, "in_the_pure_crystal": 27}}}, "lowest_resonance": {"frequency_THz": 2.8}, "the_guest's_neighbours": [{"to": "4 P", "distance_Å": 2.4, "stretching_constant_eV_per_Å2": 5.4}], "In's_neighbours_in_the_pure_crystal": [{"to": "4 P", "distance_Å": 2.57, "stretching_constant_eV_per_Å2": 5.6}], "principal_stiffnesses_against_moving_that_atom_alone_eV_per_Å2": {"Ge": [10.7, 10.7, 10.7], "In in the pure crystal": [8.9, 8.9, 8.9]}}}, "agreement": "At 300 K, 1e20 of these defects per cm³ lower the mean conductivity by 42% in r²SCAN, 42% in HSE06 and 39% in PBEsol. So the methods agree closely on the added resistivity, whose largest value is 1.19 times the smallest. Beside that of the In that it replaces, the guest's mean stiffness is 22% higher in r²SCAN, 25% higher in HSE06 and 21% higher in PBEsol. In every method the changes of mass and of the bonds scatter about equally. The lowest resonance is at 2.9 THz in r²SCAN, 3.0 THz in HSE06 and 2.8 THz in PBEsol.", "structure": {"host": {"cell_in_Å": {"r²SCAN": {"a": 5.947}, "HSE06": {"a": 5.922}, "PBEsol": {"a": 5.932}}, "sites_in_r²SCAN": [["In", "4a", 0.0, 0.0, 0.0], ["P", "4c", 0.25, 0.25, 0.25]], "starting_structure": "a measured one from the Crystallography Open Database"}, "the_guest's_place_in_r²SCAN_as_fractions_of_the_cell": [0.0, 0.0, 0.0], "nearby_atoms_in_r²SCAN_in_Å_from_the_guest_with_x_along_a_and_y_in_the_plane_of_a_and_b": [["Ge", 0.0, 0.0, 0.0], ["P", 1.38, 1.38, 1.38], ["P", -1.38, -1.38, 1.38], ["P", -1.38, 1.38, -1.38], ["P", 1.38, -1.38, -1.38], ["In", 2.95, 2.95, -0.03], ["In", -2.95, -2.95, -0.03], ["In", -2.95, -0.03, -2.95], ["In", 0.03, 2.95, -2.95], ["In", 2.95, -0.03, 2.95], ["In", 0.03, -2.95, 2.95], ["In", 2.95, -2.95, 0.03], ["In", -0.03, -2.95, -2.95], ["In", 2.95, 0.03, -2.95], ["In", -2.95, 2.95, 0.03], ["In", -2.95, 0.03, 2.95], ["In", -0.03, 2.95, 2.95]]}, "notes": {"on all the methods": ["These values are for this defect alone, spread at random, with no clusters or precipitates. The higher concentrations may be far more than the crystal can dissolve.", "A charged defect comes with free carriers or with other defects that balance its charge, and their own scattering is left out, as is any heat that carriers conduct. For a shallow dopant, the free carriers can scatter more than the dopant does.", "The charge's pull on the ions is included only within the supercell. In 16 tests in r²SCAN, carrying it on to 11 Å by Coulomb's law typically raised the added resistivity by about 10% (from −4 to +21%), so it's probably a little low here, unless other charges screen that pull. The rates at the lowest frequencies typically rose by half, and at most nearly threefold, while some others fell. In 56 more tests it moved the lowest resonance by over 10% in about a tenth, and at most by a factor of two.", "Spin–orbit coupling is left out.", "In r²SCAN, the added resistivity at 1e20 per cm³ changes by 1.4% without the finest mesh of wavevectors, by relaxation times, and by 4.3% if the second neighbours' own force constants come from the strain alone.", "The pure crystal's own force constants and scattering rates were calculated once beforehand, in 161 core-hours, which the runs below leave out.", "VASP prints its BRMIX warning once in a charged cell's first, rough run, since that starts from neutral atoms' density. That one is harmless."]}, "run_times": ["r²SCAN relaxation in VASP, 2 runs (64 to 216 atoms): 279 to 569 s each on 32 vCPUs (Intel Xeon).", "r²SCAN relaxation in VASP (64 atoms): 62 s on 16 vCPUs (AMD EPYC).", "r²SCAN force constants in VASP (64 atoms): 511 s on 16 vCPUs (Intel Xeon).", "the change in the force constants, and the supercell's stability, 4 runs: 1 to 2 s each on 4 vCPUs (AMD EPYC, Intel Xeon).", "r²SCAN force constants in VASP, 2 runs (216 atoms): 1,833 to 2,015 s each on 32 vCPUs (AMD EPYC).", "the T-matrix, and the Boltzmann equation in phono3py, 3 runs: 429 to 492 s each on 16 vCPUs (AMD EPYC).", "the scattering's phase shifts, for any resonances, 3 runs: 83 to 101 s each on 16 vCPUs (AMD EPYC).", "HSE06 relaxation in VASP (64 atoms): 454 s on 16 vCPUs (AMD EPYC).", "HSE06 force constants in VASP (64 atoms): 1,581 s on 16 vCPUs (Intel Xeon).", "PBEsol relaxation in VASP, 2 runs (64 atoms): 238 to 290 s each on 16 vCPUs (AMD EPYC).", "PBEsol force constants in VASP (64 atoms): 179 s on 16 vCPUs (AMD EPYC)."]}